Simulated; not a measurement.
{"material": "amorphous SiO₂/largely crystalline HfO₂ with an oxide layer of 75% Rb and 25% Ta", "family": "dipole layers between amorphous silica and largely crystalline hafnia", "design": {"dopant": "Ta", "codopant": "Rb", "share": 75}, "added_cations_1e14_per_cm2": {"Rb": 5.44, "Ta": 1.81}, "method": "Learned potentials made this structure. NEP89 quenched the two films, and PET-MAD relaxed them, and then, with every mass set to 25 u, melted the middle of the stack at 5000 K, held it at 3200 K for 4.5 ps, cooled it to 1400 K in 9 ps and then to 100 K, and relaxed it. r²SCAN at 500 eV (PAW, Γ point, dipole correction) then relaxed it for up to 12 steps, towards 0.12 eV/Å. Atoms tagged 0 stayed where the potentials put them, and those tagged 2 moved as one body. The undoped stacks' and crystalline oxides' values were calculated beforehand in the DFT code, with the same PAW files. A threshold shift is the vacuum step of a blank, which is the same stack with a layer of HfO₂, less this stack's.", "check_against_measurements": "This method missed its check: for six elements, differences between mean shifts were 0.32 V off, where 0.25 was allowed and predicting no change gives 0.44. That supports a large change's direction, and not its size. The other quantities are unchecked. No measured shift was compared for Rb.", "limits": "There is no silicon channel, gate metal or fixed charge, and the layer was put at the interface by hand. The potentials have no explicit long-range electrostatics. PET-MAD's energies favour large dipoles more than r²SCAN's do, so it probably exaggerates differences between layers. The slab's free faces can set its gap. The melt's height is fixed by an assumed volume for each oxide, which the added thickness mostly repeats.", "note": "This is one small glass. Its step scatters from glass to glass by 0.6 to 1.2 V, depending on the layer, so only the mean of many is a prediction. A state's shares are as the DFT code divides it among the atoms, and another division would give other shares.", "zero_of_the_shifts": "The blank only adds HfO₂ to HfO₂, which should shift nothing, yet its vacuum step lies 0.26 ± 0.05 V from that of the stack with no layer, for an unknown cause. So the zero of these shifts is unsure by about that much, and those from the blank were mostly more negative than the measured ones.", "threshold_shift_of_all_cells_V": {"mean": -1.514, "standard_error": 0.102, "cells": 122, "mean_from_the_stack_with_no_layer": -1.242}, "r2SCAN": {"vacuum_step_hafnia_less_silica_eV": -0.436, "slab_gap_eV": 2.783, "highest_filled_state_shares": {"O": 0.93, "Si": 0.04, "Hf": 0.0, "Rb": 0.02, "Ta": 0.0}, "lowest_empty_state_shares": {"O": 0.39, "Si": 0.01, "Hf": 0.21, "Rb": 0.02, "Ta": 0.36}, "threshold_shift_V": -0.58, "largest_force_left_eV_per_angstrom": 0.117, "dopants": {"Rb": {"effective_coordination_number": 5.66, "oxygen_bond_angstrom": 2.964, "share_of_its_oxygens_on_Si": 0.59, "share_of_its_oxygens_on_Hf": 0.34}, "Ta": {"effective_coordination_number": 4.47, "oxygen_bond_angstrom": 1.896, "share_of_its_oxygens_on_Si": 0.12, "share_of_its_oxygens_on_Hf": 0.62}}, "Si_O_Si_bridges": 47, "oxygens_on_one_Si": 3, "O_O_bonds": 0}, "structure_from_the_learned_potentials": {"cell_angstrom": [10.5, 10.5, 30.0], "elements": "O Si O O O Si Si Si Si O O Si O O O O Si O O O O O O Si O Si O O O O O Si O O O O Si O O Si O O Si O Si Si O O O Si Si Si Si O Si Si O Si O O O Si Si O O O O O O O O O O Hf O O O Hf Hf Hf O O O Hf O O O O Hf Hf Hf Hf O Hf Hf O O O O O Hf Hf O O O Hf Hf Hf O O O O O O O Hf O O O O O O O Hf O O Hf Hf Hf O O Hf O O O O Hf O O O O O O Hf O O O Rb Rb Rb Rb O O Rb O O Ta O Ta Rb", "tags": "1001110111111100000110001101011101111010101110000101000111010000011100012222111221212111111121221122212122212222111211122112121221112211221122121111111111111111", "positions_angstrom": [[4.368, 9.353, 12.205], [4.524, 10.298, 6.096], [1.972, 4.996, 6.642], [3.284, 0.015, 10.12], [1.456, 4.657, 10.492], [4.141, 2.648, 12.223], [3.104, 3.962, 7.212], [0.046, 4.984, 11.326], [5.735, 8.796, 11.423], [0.742, 8.505, 10.58], [9.762, 3.645, 11.354], [0.515, 9.037, 12.089], [3.356, 1.287, 12.579], [7.278, 2.855, 10.482], [4.598, 0.019, 7.734], [3.506, 0.895, 5.432], [0.924, 6.164, 7.107], [7.426, 4.479, 6.489], [9.435, 8.549, 8.806], [0.572, 5.354, 12.862], [6.945, 9.843, 11.753], [1.912, 10.171, 7.037], [0.801, 6.593, 8.676], [9.848, 1.529, 6.44], [7.984, 6.503, 13.492], [6.918, 5.874, 12.502], [3.828, 8.836, 5.872], [8.215, 1.477, 12.444], [4.62, 3.964, 6.545], [0.751, 6.469, 15.331], [3.542, 3.829, 13.178], [10.382, 7.481, 9.662], [3.237, 8.404, 8.39], [5.678, 2.264, 12.396], [6.143, 7.385, 11.915], [2.852, 6.314, 13.708], [3.218, 10.394, 11.766], [7.57, 10.186, 7.689], [7.425, 4.09, 12.953], [2.565, 8.672, 6.916], [9.581, 9.763, 12.305], [9.697, 3.078, 6.847], [7.23, 2.77, 12.102], [3.743, 5.636, 11.237], [3.925, 5.412, 12.857], [2.15, 1.126, 6.316], [9.974, 0.565, 7.753], [9.91, 5.659, 6.723], [6.497, 2.114, 7.076], [3.044, 4.535, 10.265], [7.138, 0.727, 6.506], [8.349, 0.09, 11.617], [8.919, 4.444, 7.195], [8.658, 4.427, 8.813], [4.135, 9.626, 9.019], [7.319, 4.305, 9.772], [5.382, 8.996, 9.827], [1.219, 6.508, 13.764], [6.092, 4.233, 8.691], [1.69, 10.129, 12.232], [2.488, 2.455, 7.211], [8.942, 10.105, 8.571], [6.124, 3.7, 7.148], [1.508, 7.546, 6.433], [8.492, 1.073, 5.661], [7.091, 5.451, 10.854], [8.784, 0.274, 10.045], [9.846, 6.36, 10.701], [3.309, 4.565, 8.677], [6.03, 0.002, 5.56], [0.724, 1.404, 5.583], [3.636, 3.073, 10.724], [3.68, 2.695, 22.75], [5.431, 3.812, 23.031], [0.184, 5.222, 22.549], [5.424, 5.182, 24.5], [3.976, 6.904, 19.301], [7.067, 0.291, 20.475], [7.345, 5.357, 20.43], [7.183, 1.229, 24.14], [7.181, 10.472, 22.558], [8.938, 1.34, 20.82], [1.93, 10.432, 24.512], [5.504, 2.923, 18.786], [7.178, 7.946, 22.741], [5.446, 4.435, 20.729], [1.868, 6.528, 20.715], [1.648, 1.732, 17.052], [2.149, 8.024, 19.312], [3.753, 0.322, 20.446], [0.289, 5.297, 20.258], [2.076, 2.714, 18.883], [3.669, 5.222, 22.549], [8.864, 2.684, 19.339], [8.934, 3.81, 23.034], [8.927, 5.185, 24.501], [1.909, 9.335, 20.923], [5.429, 1.458, 20.74], [8.936, 10.433, 24.51], [5.431, 10.433, 24.514], [5.428, 9.063, 23.041], [3.553, 5.303, 20.433], [3.678, 10.471, 22.557], [0.767, 7.955, 13.231], [0.183, 2.695, 22.751], [3.674, 6.474, 24.134], [1.931, 3.813, 23.037], [0.102, 10.491, 20.437], [0.182, 10.473, 22.553], [0.177, 7.947, 22.744], [5.434, 2.375, 24.56], [1.923, 7.626, 24.564], [8.996, 4.045, 20.91], [5.439, 8.252, 16.898], [5.459, 3.139, 16.96], [3.682, 1.226, 24.14], [7.17, 1.649, 18.884], [6.832, 6.971, 19.409], [7.2, 9.485, 18.876], [1.934, 2.375, 24.568], [5.429, 7.623, 24.562], [1.942, 3.971, 20.825], [9.488, 1.67, 15.832], [7.176, 6.476, 24.13], [0.114, 9.439, 16.141], [7.174, 5.221, 22.545], [5.406, 8.35, 18.75], [8.929, 9.063, 23.037], [0.183, 1.224, 24.141], [9.938, 0.973, 18.593], [9.139, 6.497, 20.349], [8.653, 8.092, 19.178], [7.185, 2.696, 22.747], [8.924, 7.625, 24.561], [5.427, 9.391, 20.88], [3.5, 4.173, 18.771], [1.927, 9.063, 23.038], [3.676, 7.946, 22.75], [3.65, 9.483, 18.959], [0.165, 3.685, 18.879], [1.928, 5.183, 24.511], [8.932, 2.376, 24.567], [8.887, 9.288, 20.901], [0.177, 6.477, 24.134], [9.045, 7.523, 17.289], [2.169, 8.145, 17.247], [7.424, 4.148, 18.869], [4.024, 5.774, 16.403], [0.798, 1.927, 9.886], [7.618, 4.502, 15.67], [7.556, 8.649, 14.971], [3.834, 1.648, 18.829], [0.174, 8.945, 19.001], [0.287, 2.556, 13.605], [0.743, 6.419, 18.44], [5.427, 5.571, 13.336], [0.076, 0.71, 16.844], [1.737, 1.27, 20.243], [0.431, 7.581, 16.856], [4.173, 0.386, 16.262]]}, "structure_after_r2SCAN": {"cell_angstrom": [10.5, 10.5, 30.0], "elements": "O Si O O O Si Si Si Si O O Si O O O O Si O O O O O O Si O Si O O O O O Si O O O O Si O O Si O O Si O Si Si O O O Si Si Si Si O Si Si O Si O O O Si Si O O O O O O O O O O Hf O O O Hf Hf Hf O O O Hf O O O O Hf Hf Hf Hf O Hf Hf O O O O O Hf Hf O O O Hf Hf Hf O O O O O O O Hf O O O O O O O Hf O O Hf Hf Hf O O Hf O O O O Hf O O O O O O Hf O O O Rb Rb Rb Rb O O Rb O O Ta O Ta Rb", "tags": "1001110111111100000110001101011101111010101110000101000111010000011100012222111221212111111121221122212122212222111211122112121221112211221122121111111111111111", "positions_angstrom": [[4.408, 9.37, 12.2], [4.524, 10.298, 6.096], [1.972, 4.996, 6.642], [3.268, 0.005, 10.114], [1.478, 4.626, 10.478], [4.189, 2.643, 12.192], [3.104, 3.962, 7.212], [0.069, 4.962, 11.317], [5.77, 8.804, 11.411], [0.756, 8.5, 10.575], [9.783, 3.623, 11.335], [0.545, 9.007, 12.093], [3.356, 1.304, 12.533], [7.283, 2.84, 10.468], [4.598, 0.019, 7.734], [3.506, 0.895, 5.432], [0.924, 6.164, 7.107], [7.426, 4.479, 6.489], [9.435, 8.549, 8.806], [0.646, 5.3, 12.834], [6.988, 9.836, 11.748], [1.912, 10.171, 7.037], [0.801, 6.593, 8.676], [9.848, 1.529, 6.44], [8.1, 6.51, 13.39], [6.982, 5.886, 12.477], [3.828, 8.836, 5.872], [8.253, 1.471, 12.435], [4.62, 3.964, 6.545], [0.913, 6.338, 15.283], [3.616, 3.844, 13.137], [10.384, 7.477, 9.665], [3.237, 8.404, 8.39], [5.712, 2.226, 12.375], [6.164, 7.379, 11.856], [2.933, 6.345, 13.62], [3.241, 10.386, 11.759], [7.57, 10.186, 7.689], [7.442, 4.083, 12.922], [2.565, 8.672, 6.916], [9.624, 9.761, 12.309], [9.697, 3.078, 6.847], [7.264, 2.756, 12.094], [3.79, 5.635, 11.188], [4.001, 5.428, 12.8], [2.15, 1.126, 6.316], [9.974, 0.565, 7.753], [9.91, 5.659, 6.723], [6.497, 2.114, 7.076], [3.065, 4.524, 10.257], [7.138, 0.727, 6.506], [8.386, 0.084, 11.617], [8.919, 4.444, 7.195], [8.658, 4.427, 8.813], [4.135, 9.626, 9.019], [7.325, 4.291, 9.765], [5.396, 9.028, 9.821], [1.301, 6.461, 13.716], [6.092, 4.233, 8.691], [1.733, 10.084, 12.262], [2.488, 2.455, 7.211], [8.942, 10.105, 8.571], [6.124, 3.7, 7.148], [1.508, 7.546, 6.433], [8.492, 1.073, 5.661], [7.117, 5.443, 10.834], [8.811, 0.272, 10.044], [9.875, 6.343, 10.701], [3.309, 4.565, 8.677], [6.03, 0.002, 5.56], [0.724, 1.404, 5.583], [3.686, 3.069, 10.696], [4.133, 2.532, 22.63], [5.883, 3.649, 22.911], [0.636, 5.059, 22.429], [5.876, 5.02, 24.38], [4.424, 6.746, 19.196], [7.51, 0.148, 20.364], [7.795, 5.187, 20.315], [7.636, 1.066, 24.021], [7.634, 10.309, 22.439], [9.393, 1.186, 20.698], [2.382, 10.269, 24.393], [5.959, 2.794, 18.642], [7.63, 7.783, 22.622], [5.894, 4.268, 20.596], [2.316, 6.356, 20.59], [2.103, 1.573, 16.952], [2.603, 7.855, 19.198], [4.2, 0.161, 20.33], [0.729, 5.132, 20.146], [2.536, 2.558, 18.782], [4.121, 5.06, 22.429], [9.31, 2.529, 19.215], [9.387, 3.647, 22.914], [9.38, 5.022, 24.381], [2.357, 9.165, 20.798], [5.873, 1.289, 20.645], [9.388, 10.27, 24.391], [5.884, 10.27, 24.394], [5.881, 8.9, 22.921], [4.003, 5.138, 20.31], [4.13, 10.308, 22.437], [0.77, 7.895, 13.209], [0.636, 2.532, 22.632], [4.127, 6.311, 24.015], [2.384, 3.65, 22.918], [0.554, 10.333, 20.316], [0.635, 10.31, 22.433], [0.629, 7.784, 22.625], [5.887, 2.212, 24.44], [2.376, 7.463, 24.444], [9.438, 3.876, 20.793], [5.874, 8.071, 16.8], [5.926, 3.037, 16.829], [4.135, 1.063, 24.021], [7.606, 1.501, 18.773], [7.266, 6.82, 19.345], [7.632, 9.336, 18.776], [2.386, 2.212, 24.448], [5.881, 7.46, 24.443], [2.402, 3.801, 20.703], [9.921, 1.592, 15.767], [7.628, 6.313, 24.01], [0.525, 9.318, 16.044], [7.626, 5.058, 22.425], [5.849, 8.186, 18.65], [9.381, 8.9, 22.917], [0.635, 1.061, 24.021], [10.384, 0.818, 18.483], [9.576, 6.327, 20.255], [9.062, 7.93, 19.115], [7.637, 2.533, 22.627], [9.377, 7.462, 24.442], [5.87, 9.225, 20.766], [3.933, 4.029, 18.638], [2.379, 8.9, 22.918], [4.129, 7.783, 22.63], [4.098, 9.324, 18.837], [0.619, 3.518, 18.773], [2.38, 5.02, 24.391], [9.385, 2.213, 24.448], [9.347, 9.135, 20.79], [0.629, 6.314, 24.014], [9.403, 7.412, 17.217], [2.581, 7.962, 17.136], [7.892, 4.008, 18.738], [4.49, 5.666, 16.238], [0.802, 1.93, 9.852], [8.128, 4.526, 15.569], [7.954, 8.611, 14.947], [4.298, 1.498, 18.718], [0.615, 8.796, 18.867], [0.538, 2.456, 13.476], [1.117, 6.277, 18.363], [5.489, 5.596, 13.307], [0.516, 0.595, 16.734], [2.192, 1.103, 20.132], [0.79, 7.483, 16.817], [4.557, 0.143, 16.186]]}, "run_times": ["melt and quench of 2 cells with the learned potential PET-MAD, 64 runs (160 atoms): 2,483 to 6,581 s each on 4 vCPUs (AMD EPYC, Intel Xeon).", "r²SCAN relaxation, 122 runs (160 atoms): 119 to 1,539 s each on 16 vCPUs (AMD EPYC, Intel Xeon).", "HSE06 single point, 3 runs (160 atoms): 380 to 467 s each on 16 vCPUs (AMD EPYC)."]}